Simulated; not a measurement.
{"formula": "PuBrF", "space_group": "P4/nmm", "property": "orbital make-up of the electronic states", "method": {"name": "r²SCAN+U (U = 1 eV on Pu), with Löwdin's projections of the states", "program": "dft", "known_error": "We haven't tested it with a U on an f shell, and without a U another choice of orbitals often changes a share by 10 to 60% of itself, and typically moves a centre by 0.1 eV, or by 0.3 for an early metal's d and 0.7 for a metal's p."}, "notes": ["The DFT code projects the states on free atoms' orbitals, made orthogonal by Löwdin's method, and our own script averages over energy, so counts and shares are approximate.", "A shell's centre is the mean energy of the middle 80% of its filled states, over all its element's atoms, and its marks are the means around their 10% and 90% points. Its count includes its share of the bonds, so a formally empty shell has one too.", "What a shell has below the lowest energy that is counted, as in the 2s bands of N, O and F, is left out, so its count can be short.", "Energies are from the Fermi level, and states are counted down to −12 eV. A shell may have gaps between its marks, so its centre is a mean and needn't be a level. Weight in a distant band can pull a mark far out, and the centre too.", "The U lowers the filled states of the shell that it acts on and raises the empty ones, so these figures depend on its size.", "In reality the 5f states of Pu are much changed by spin–orbit coupling and by correlation, which are left out, so their figures are only a rough guide.", "Densities of states are of both spins, and are converged to about 5%, except beside narrow peaks and in dips. Those at the Fermi level are averaged over about 0.1 eV, so beside a steep edge they take in its tail.", "The rest of the states lies in shells that aren't named, such as most elements' outer s, or in no orbital, as between the atoms. Most metals' empty p shells aren't projected on, so their neighbours' counts and shares take in part of that weight.", "The d shell of Pu is wide enough to take in part of the neighbours' states, so its weight in the filled states and at the Fermi level can be too high.", "These states are calculated without spin–orbit coupling, which would split Br 4p.", "The remaining notes are on the crystal's structure and ground state.", "The ground state's moments on plutonium are the spins alone, without the orbital moments that spin–orbit coupling brings. The real moments on plutonium, and their order, may be quite different, and in many such metals they vanish.", "r²SCAN+U can choose the wrong magnetic order, or give one to a crystal that really has none."], "caution": "The crystal's structure or ground state is in some doubt; see the notes after the results.", "structure": {"origin_choice": 2, "cell": {"a": 4.211, "c": 7.331}, "sites": [["Pu", "2c", 0.25, 0.25, 0.199], ["Br", "2c", 0.25, 0.25, 0.6477], ["F", "2a", 0.75, 0.25, 0]], "relaxed_in": "r²SCAN+U (U = 1 eV on Pu)", "starting_structure": "a calculated one from the Alexandria database"}, "values": {"filled_shells": {"Pu 6d": {"electrons_per_atom": 0.9, "centre_eV": -6.75, "lower_mark_eV": -8.4, "upper_mark_eV": -2.6}, "Pu 5f": {"electrons_per_atom": 6.0, "centre_eV": -0.45, "lower_mark_eV": -0.9, "upper_mark_eV": 0.0}, "Br 4p": {"electrons_per_atom": 5.2, "centre_eV": -5.7, "lower_mark_eV": -6.8, "upper_mark_eV": -5.0}, "F 2p": {"electrons_per_atom": 5.5, "centre_eV": -7.94, "lower_mark_eV": -8.4, "upper_mark_eV": -7.1}}, "states_at_the_fermi_level_per_eV_per_atom": null, "mean_states_per_eV_per_atom_in_ranges_from_the_fermi_level": {"−1.5 to 0 eV": 1.33, "−0.3 to 0 eV": 3.31, "0 to 0.3 eV": 0.022, "0 to 1.5 eV": 0.11}, "shares_at_the_fermi_level_percent": {"Pu 5f": 96, "Pu 6d": 2, "Br 4p": 1, "the rest": 1}, "states_at_the_fermi_level_per_eV_per_atom_of_its_element": null}, "ground_state": {"method": "r²SCAN+U", "program": "dft", "energy_above_hull_meV_per_atom": 0, "magnetic_order": "antiferromagnetic", "kind_of_order_is_decided_in_this_method": false}, "notes_on_the_results": {"notes": ["No value is given for the states at the Fermi level, since the states vary too steeply with energy there for an average to describe them.", "Within 1.5 eV of the Fermi level the density of states, per eV and atom and averaged over about 0.1 eV, is highest (3.96) at −0.75 eV. It stays above half of that from −0.88 to −0.63 eV. Unaveraged, it is under 0.002, as in a gap or a very light band, from about −4.76 to −0.91 eV.", "The remaining notes are on the crystal's structure and ground state.", "The lowest calculated mixture of competing phases rests on the fitted energy of Pu, with which that metal's compounds can be off by 1 eV for each of its atoms. Alloys and other metal-rich compounds of Pu are left out in r²SCAN+U, and one of them might lower the mixture.", "The magnetic order is undecided, since the lowest states are too close to rank with confidence.", "The electrons with a U may settle in several states, and this is the lowest that a search found in this cell.", "The crystal comes out as a metal with its U, which suits insulators: a U favours moments, and an order of charges or orbitals that would open a gap can be missed."]}, "run_times": {"this_property": ["r²SCAN+U single point with density of states (12 atoms, 243 k-points, 1,280-point k-mesh for the density of states, spin-polarised): 62 s on 16 vCPUs (Intel Xeon)."]}}